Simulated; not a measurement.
{"formula": "Ba3LaPu2O9", "space_group": "P3m1", "property": "orbital make-up of the electronic states", "method": {"name": "r²SCAN+U (U = 1 eV on Pu), with Löwdin's projections of the states", "program": "dft", "known_error": "We haven't tested it with a U on an f shell, and without a U another choice of orbitals often changes a share by 10 to 60% of itself, and typically moves a centre by 0.1 eV, or by 0.3 for an early metal's d and 0.7 for a metal's p."}, "notes": ["The DFT code projects the states on free atoms' orbitals, made orthogonal by Löwdin's method, and our own script averages over energy, so counts and shares are approximate.", "A shell's centre is the mean energy of the middle 80% of its filled states, over all its element's atoms, and its marks are the means around their 10% and 90% points. Its count includes its share of the bonds, so a formally empty shell has one too.", "What a shell has below the lowest energy that is counted, as in the 2s bands of N, O and F, is left out, so its count can be short.", "Energies are from the valence-band top, and states are counted down to −12 eV, or −17 for Ba 5p. A shell may have gaps between its marks, so its centre is a mean and needn't be a level. Weight in a distant band can pull a mark far out, and the centre too.", "The U lowers the filled states of the shell that it acts on and raises the empty ones, so these figures depend on its size.", "In reality the 5f states of Pu are much changed by spin–orbit coupling and by correlation, which are left out, so their figures are only a rough guide.", "The shares of the highest filled and the lowest empty state are means over any states that are degenerate with them. Those within 0.3 eV can differ, since a flatter band nearby can outweigh that state.", "The rest of the states lies in shells that aren't named, such as most elements' outer s, or in no orbital, as between the atoms. Most metals' empty p shells aren't projected on, so their neighbours' counts and shares take in part of that weight.", "The empty d shell of Ba is projected on for the shares, and not for the counts.", "The d shells of Ba, La and Pu are wide enough to take in part of the neighbours' states, so their weight in the filled states can be too high.", "The f shell of La is empty in the free atom, so its count is mixed in from other states, and its weight in the filled states depends much on the projection.", "These states are calculated without spin–orbit coupling, which would split Ba 5p.", "The remaining notes are on the crystal's structure and ground state.", "r²SCAN+U can choose the wrong magnetic order, or give one to a crystal that really has none.", "With a U, an order of the f orbitals can distort a crystal far more than it really does."], "caution": "The crystal's structure or ground state is in some doubt; see the notes after the results.", "structure": {"cell": {"a": 6.288, "c": 7.787}, "sites": [["Ba", "1a", 0, 0, 0], ["Ba", "1b", "1/3", "2/3", 0.3396], ["Ba", "1c", "2/3", "1/3", 0.6581], ["La", "1a", 0, 0, 0.5231], ["Pu", "1b", "1/3", "2/3", 0.8675], ["Pu", "1c", "2/3", "1/3", 0.1883], ["O", "3d", 0.1703, 0.8297, 0.7203], ["O", "3d", 0.4905, 0.5095, 0.0375], ["O", "3d", 0.8199, 0.1801, 0.3667]], "relaxed_in": "r²SCAN+U (U = 1 eV on Pu)", "starting_structure": "a calculated one from the Alexandria database"}, "values": {"filled_shells": {"Ba 5p": {"electrons_per_atom": 5.9, "centre_eV": -12.57, "lower_mark_eV": -12.7, "upper_mark_eV": -12.4}, "La 5d": {"electrons_per_atom": 1.3, "centre_eV": -3.1, "lower_mark_eV": -4.2, "upper_mark_eV": -1.8}, "La 4f": {"electrons_per_atom": 0.3, "centre_eV": -2.12, "lower_mark_eV": -3.3, "upper_mark_eV": -1.2}, "Pu 6d": {"electrons_per_atom": 1.5, "centre_eV": -3.65, "lower_mark_eV": -4.3, "upper_mark_eV": -2.7}, "Pu 5f": {"electrons_per_atom": 4.7, "centre_eV": -1.66, "lower_mark_eV": -3.4, "upper_mark_eV": -0.1}, "O 2p": {"electrons_per_atom": 4.8, "centre_eV": -2.67, "lower_mark_eV": -4.0, "upper_mark_eV": -1.4}}, "shares_within_0.3_eV_of_the_valence_band_top_percent": {"Pu 5f": 73, "O 2p": 21, "Ba 5d": 1, "La 5d": 1, "the rest": 3}, "shares_within_0.3_eV_of_the_conduction_band_bottom_percent": {"Pu 5f": 92, "O 2p": 4, "Ba 5d": 1, "the rest": 2}, "shares_of_the_highest_filled_state_percent": {"Pu 5f": 76, "O 2p": 19, "the rest": 3}, "shares_of_the_lowest_empty_state_percent": {"Pu 5f": 99, "the rest": 1}}, "ground_state": {"method": "r²SCAN+U", "program": "dft", "energy_above_hull_meV_per_atom": 61, "magnetic_order": "antiferromagnetic"}, "notes_on_the_results": {"notes": ["The highest energy at which Ba 5p holds most of the states is −12.29 eV, and the next band begins 7.85 eV above that.", "The remaining notes are on the crystal's structure and ground state.", "The crystal's relaxation began in space group P-3m1 with 15 atoms in the primitive cell, and didn't keep that symmetry.", "The ground state's moments on plutonium are the spins alone, without the orbital moments that spin–orbit coupling brings. The real moments on plutonium, and their order, may be quite different, or they may vanish.", "The electrons with a U may settle in several states, and this is the lowest that a search found in this cell."]}, "run_times": {"this_property": ["r²SCAN+U single point with density of states, 2 runs (30 atoms, 75 k-points, 400-point k-mesh for the density of states, spin-polarised): 2.9 to 3.4 min each on 16 vCPUs (Intel Xeon).", "Of these, the runs added for the analysis of the shells (methods run: r²SCAN+U) used 55 vCPU-minutes.", "Of these, the runs added for the analysis of the band edges (methods run: r²SCAN+U) used 46 vCPU-minutes.", "A calculation may also rest on runs that weren't added for it."]}}